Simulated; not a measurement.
{"formula": "V12IrSn3", "space_group": "Pmmm", "property": "electric field gradients and quadrupole couplings", "method": {"name": "r²SCAN", "program": "dft", "known_error": "These runs use the DFT code's usual PAW data, as the ground state did."}, "notes": ["The gradients are for atoms at rest. Vzz is the tensor's principal value of largest size. A coupling is the size of eQVzz/h, for the isotope's tabulated quadrupole moment Q (Stone, IAEA, INDC(NDS)-0833, 2021). A site's number counts its element's sites in the structure's order.", "Spin–orbit coupling is left out, which can move the gradients at and beside Ir and Sn. In our tests it moved some heavy elements' by next to nothing, and Bi's in Bi₂Se₃ by over half.", "The gradients are those of the magnetic state, whose order, uneven filling of the orbitals or slight distortion can give a site a gradient or an asymmetry that the structure's symmetry forbids. Where it makes a site's atoms differ, the largest is given. An NQR line leaves out the hyperfine field of that order, which would split it.", "The remaining notes are on the crystal's structure and ground state.", "r²SCAN can give a metal moments that are too large, or that the real one lacks, and can choose the wrong order."], "caution": "Some of these results are doubtful; see the notes after them.", "values": {"sites": {"V1": {"Vzz_1e21_V_per_m2": 2.58, "asymmetry": 0.03, "isotope": "51V", "quadrupole_coupling_size_MHz": 3.24, "highest_NQR_line_MHz": 0.695}, "V2": {"Vzz_1e21_V_per_m2": 0.57, "asymmetry": 0.13, "isotope": "51V", "quadrupole_coupling_size_MHz": 0.714, "highest_NQR_line_MHz": 0.153}, "V3": {"Vzz_1e21_V_per_m2": -2.98, "asymmetry": 0.5, "isotope": "51V", "quadrupole_coupling_size_MHz": 3.75, "highest_NQR_line_MHz": 0.783}, "V4": {"Vzz_1e21_V_per_m2": -1.38, "asymmetry": 0.45, "isotope": "51V", "quadrupole_coupling_size_MHz": 1.74, "highest_NQR_line_MHz": 0.364}, "V5": {"Vzz_1e21_V_per_m2": -1.55, "asymmetry": 0.83, "isotope": "51V", "quadrupole_coupling_size_MHz": 1.95, "highest_NQR_line_MHz": 0.387}, "Ir": {"Vzz_1e21_V_per_m2": -1.17, "asymmetry": 0.54, "Vzz_axis": "along c", "isotope": "191Ir", "quadrupole_coupling_size_MHz": 23.0, "highest_NQR_line_MHz": 12.0}, "Sn1": {"Vzz_1e21_V_per_m2": 4.27, "asymmetry": 0.33}, "Sn2": {"Vzz_1e21_V_per_m2": 1.14, "asymmetry": 0.02}}}, "structure": {"cell": {"a": 4.912, "b": 4.908, "c": 9.835}, "sites": [["V", "2m", 0, 0.2605, 0], ["V", "2n", 0, 0.248, 0.5], ["V", "2s", 0.5, 0, 0.1146], ["V", "2s", 0.5, 0, 0.3692], ["V", "4x", 0.2566, 0.5, 0.2395], ["Ir", "1f", 0.5, 0.5, 0], ["Sn", "1h", 0.5, 0.5, 0.5], ["Sn", "2q", 0, 0, 0.2487]], "relaxed_in": "r²SCAN", "starting_structure": "a calculated one from the Alexandria database"}, "ground_state": {"method": "r²SCAN", "program": "dft", "energy_above_hull_meV_per_atom": 40, "magnetic_order": "antiferromagnetic", "kind_of_order_is_decided_in_this_method": false}, "notes_on_the_results": {"notes": ["By Löwdin's projections in the DFT code, Ir's d orbitals hold 7.85 electrons, and dxy + dx²−y² − (dxz + dyz)/2 − dz² is −0.01, with z along the axis of Vzz. These counts move charge from anions to cations, so they compare only between sites with like neighbours, and to about 0.03 electron. A positive imbalance makes Vzz more positive, but uneven p orbitals, which aren't counted, often outweigh it.", "The gradient at Ir is less sure than the known error says.", "At V1, V2, V3, V4, V5, Sn1 and Sn2, a coarser mesh of k-points may change the gradient by up to a quarter, or by 0.04 × 10²¹ V/m² where it is small.", "Where the asymmetry is near 1, Vzz's sign and axis say little.", "The remaining notes are on the crystal's structure and ground state.", "In its magnetic order, a distortion shifts atoms by up to 0.01 Å, which is averaged out in the structure that is given."]}, "run_times": {"this_property": ["r²SCAN single point with electric field gradients (32 atoms, 224 k-points, spin-polarised): 7.7 min on 16 vCPUs (Intel Xeon).", "r²SCAN single point with electric field gradients on a coarser k-mesh as a check (32 atoms, 108 k-points, spin-polarised): 5.8 min on 16 vCPUs (Intel Xeon).", "r²SCAN single point (32 atoms, 192 k-points, spin-polarised): 5.0 min on 16 vCPUs (AMD EPYC).", "Together these used 4.9 vCPU-hours."]}}